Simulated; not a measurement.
{"formula": "Ba4Ti3O10", "space_group": "Fmm2", "property": "second-order optical susceptibility", "method": {"name": "r²SCAN perturbation theory to third order, for the electrons at low frequency with the ions held", "program": "The DFT code, with our own scripts for the figures over directions", "known_error": "In our tests on 17 crystals with gaps over 1.5 eV in r²SCAN, a main entry was typically 15% from the one measured with infrared light and at worst 3 times it, in NaNO₂, and small entries were far rougher."}, "notes": ["The response has local fields but no excitons, and keeps r²SCAN's own gap, which is about 2.8 eV on its k-mesh, though a mesh can miss the band edges.", "d is half of χ⁽²⁾, in Voigt's notation with x, y and z along a, b and c. Symmetry, and Kleinman's at low frequency, gives the entries that aren't listed, and all change sign in the inverted crystal.", "A powder's d is Kurtz and Perry's root mean square over orientations, which ignores phase matching. The largest d is a size, without its sign.", "The remaining notes are on the crystal's structure and ground state.", "The gap in r²SCAN is typically 20 to 30% too narrow, by our tests."], "values": {"powder_d_pm_per_V": 8.31, "largest_d_with_pump_and_harmonic_polarised_alike_pm_per_V": 12.9, "light_polarised_for_that_d": "along c", "d_pm_per_V": {"d33": 12.9, "d32": 6.56, "d31": 2.91}, "refractive_indices_for_light_polarised": {"along a": 2.254, "along b": 2.249, "along c": 2.196}, "miller_ratio_pm_per_V": 0.131}, "structure": {"cell": {"a": 5.701, "b": 29.168, "c": 5.722}, "sites": [["Ba", "8c", 0, 0.0677, 0], ["Ba", "8c", 0, 0.2016, 0.0016], ["Ti", "4a", 0, 0, 0.4855], ["Ti", "8c", 0, 0.1374, 0.4879], ["O", "8c", 0, 0.068, 0.5158], ["O", "8c", 0, 0.2036, 0.5152], ["O", "8d", 0.244, 0, 0.2691], ["O", "16e", 0.2446, 0.1369, 0.2669]], "relaxed_in": "r²SCAN", "starting_structure": "a calculated one from the Materials Project"}, "ground_state": {"method": "r²SCAN", "program": "dft", "energy_above_hull_meV_per_atom": 3, "magnetic_order": "none"}, "notes_on_the_results": {"notes": ["Miller's ratio is the powder's d over the cube of the mean linear susceptibility. The run bounds its own numerical error at 0.11 pm/V in an entry of d."]}, "run_times": {"this_property": ["r²SCAN DFPT Raman tensors and χ⁽²⁾ with their ground state (17 atoms, 49 k-points, 49-point k-mesh for the density and further k-points of its own for the field's response): 61 s on 16 vCPUs (AMD EPYC)."]}}